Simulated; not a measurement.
{"material": "amorphous Si₇₀Ca₂₄Al₆ oxynitride with 68% N", "nominal_atomic_percent": {"Al": 2.62, "Ca": 10.48, "N": 38.32, "O": 18.03, "Si": 30.55}, "how_its_cells_were_made": "The learned potential PET-MAD-S 1.6 cooled 6 melts of about 101 atoms (starting temperature 3500 to 4100 K) at 77 to 91 K/ps, with its pressure corrected to DFT's, to 45% of their starting temperature, and then to 300 K in a few ps. VASP, in r²SCAN+rVV10 without spin, then relaxed each glass's atoms and volume at 0 K. Springs kept the hot anions from pairing. So fast a quench leaves more disorder than a real glass has, and the composition may really crystallise or unmix.", "cell": "Number 5 of 6. One cell's values scatter about the glass's.", "atoms_in_the_cell": {"Al": 3, "Ca": 11, "N": 39, "O": 19, "Si": 31}, "structure": {"method": "A learned potential's quench, last relaxed in r²SCAN+rVV10 by our DFT code.", "cubic_cell_side_angstrom": 10.889, "positions_angstrom": {"Al": [[6.58, 7.07, 5.96], [9.72, 10.8, 3.31], [1.39, 5.24, 3.4]], "Ca": [[7.37, 4.7, 9.51], [1.35, 2.4, 7.6], [9.3, 8.71, 8.51], [3.56, 7.69, 10.83], [0.43, 9.26, 5.75], [7.25, 8.6, 2.62], [3.66, 7.19, 4.91], [3.57, 3.63, 5.05], [8.55, 1.37, 10.84], [6.29, 0.53, 6.05], [3.03, 4.41, 9.96]], "N": [[10.62, 1.65, 3.51], [6.18, 0.69, 0.8], [10.43, 4.77, 7.1], [4.3, 3.06, 1.23], [5.67, 8.7, 0.79], [6.16, 7.44, 4.2], [9.61, 3.08, 9.22], [5.23, 4.61, 8.6], [1.72, 5.32, 5.18], [1.64, 8.73, 9.34], [5.62, 2.79, 6.33], [1.86, 9.2, 1.2], [2.14, 1.09, 1.43], [8.46, 0.04, 2.07], [2.6, 8.58, 6.69], [2.67, 0.12, 8.02], [6.46, 2.28, 2.6], [0.57, 10.84, 10.26], [0.03, 2.65, 0.7], [5.83, 7.32, 9.11], [7.47, 4.97, 2.84], [2.24, 2.09, 9.79], [3.2, 6.55, 8.77], [3.85, 10.64, 5.31], [3.5, 1.49, 3.65], [10.46, 9.07, 3.25], [1.28, 1.06, 5.65], [6.9, 5.32, 5.48], [10.23, 8.2, 10.89], [9.49, 5.15, 0.52], [2.43, 3.92, 2.62], [5.19, 9.84, 7.45], [4.75, 5.11, 3.5], [1.2, 7.13, 3.03], [6.94, 9.58, 9.6], [6.22, 10.72, 3.75], [3.95, 10.65, 10.54], [0.65, 6.93, 7.49], [0.73, 4.95, 9.74]], "O": [[7.91, 3.66, 7.35], [9.27, 6.73, 2.64], [4.77, 1.85, 8.8], [3.21, 3.41, 7.3], [4.0, 10.15, 2.39], [7.4, 8.24, 7.11], [1.86, 9.93, 3.86], [8.88, 3.17, 2.17], [9.61, 0.02, 5.12], [7.79, 7.08, 0.16], [4.99, 6.79, 6.73], [3.77, 5.72, 0.88], [7.84, 2.93, 4.78], [10.83, 10.15, 7.72], [6.9, 3.08, 10.86], [10.32, 6.94, 5.12], [10.62, 4.5, 2.91], [10.01, 2.24, 6.51], [9.36, 6.39, 9.1]], "Si": [[10.45, 3.95, 10.45], [3.47, 0.99, 9.31], [9.42, 6.77, 10.76], [5.86, 2.4, 0.98], [2.42, 0.47, 4.63], [6.21, 8.8, 8.17], [10.5, 2.85, 2.38], [0.44, 5.89, 6.07], [3.02, 10.53, 1.15], [6.6, 8.02, 10.47], [1.19, 1.47, 0.05], [3.61, 9.93, 6.9], [0.71, 9.11, 10.76], [2.14, 7.64, 8.05], [4.76, 6.2, 8.26], [6.94, 0.62, 2.43], [6.28, 5.76, 3.9], [10.58, 1.36, 5.22], [9.5, 3.41, 7.55], [9.06, 5.13, 2.19], [4.76, 3.2, 7.75], [4.57, 0.04, 3.74], [10.83, 5.73, 8.5], [7.56, 3.32, 3.22], [1.23, 10.28, 8.68], [3.98, 4.65, 2.06], [10.44, 7.4, 3.54], [5.64, 10.22, 10.85], [3.03, 2.35, 2.21], [6.97, 3.74, 5.98], [1.24, 8.85, 2.76]]}}, "density": {"method": "The volume that VASP's r²SCAN+rVV10 gave after the learned potential's quench.", "known_error": "It was 4% from the measured density (root mean square) in 45 oxide glasses and dense films.", "g_per_cm3": 2.88}, "thermal_conductivity": {"method": "Calculated by the harmonic theory of Allen and Feldman, in r²SCAN+rVV10 without spin, by our plane-wave PAW DFT code. That relaxed the cell's atoms again at its volume, to 0.003 eV/Å, and found its force constants by perturbation theory, at 500 eV and Γ. They were interpolated to 4×4×4 wavevectors, with the long-ranged forces of the Born charges. A mode's diffusivity sums its couplings to the others by the heat flux, and we gave that sum's delta function a Gaussian's standard deviation of 1.5 meV, which is four spacings of the lower half of the modes. The modes have Bose–Einstein statistics, and the structure is frozen at every temperature. Anharmonicity, the long free paths of sound waves, any electrons' heat and a film's interfaces are left out.", "known_error": "It usually reads low, and it failed its check on films. For about 55 bulk oxide glasses at room temperature, it gave a median 0.8 of the measured value, and 0.65 to 1.1 for eight in ten. About a quarter of those were measured as diffusivities, which we multiplied by our own heat capacities. For 19 oxide and nitride films the median was 0.8 too, but that range was 0.5 to 1.6, and it predicted the changes between one laboratory's films no better than assuming none. In–Zn and In–Ga–Zn oxides read 0.45 to 0.75, and no oxide of Hf or Zr could be checked. Other temperatures are nearly unchecked, and the cold values can be much lower still, as Si₃N₄'s was at 100 K.", "at_300_k_w_per_m_k": 1.02, "along_x_y_and_z_at_300_k_w_per_m_k": [0.931, 1.04, 1.1], "by_temperature_w_per_m_k": {"100 K": 0.44, "150 K": 0.659, "200 K": 0.819, "250 K": 0.937, "300 K": 1.02, "400 K": 1.14, "500 K": 1.21, "600 K": 1.26}}, "dielectric_response": {"method": "Perturbation theory in r²SCAN+rVV10 by our DFT code, on a shifted 2×2×2 mesh, with the ions' part from the harmonic modes at Γ. One soft mode can dominate that part in a cell.", "known_error": "These weren't themselves checked against measurements. In 356 oxide cells both constants were a median 2% above those of a method in VASP, whose static constant erred by about 25% against measured oxides. That one was 1.6 to 1.8 times too high for five of nine films with much La or Zr, and only 0.4 to 0.6 of the four highest measured constants, those of Nb₂O₅, SrTa₂O₆, LaLuO₃ and a bismuth borate.", "electronic_dielectric_constant": 3.53, "static_dielectric_constant": 8.96, "mean_born_charges_e": {"Al": 2.63, "Ca": 2.39, "N": -2.32, "O": -2.04, "Si": 3.07}}, "run_times": ["r²SCAN+rVV10 relaxation, perturbation theory with a field and Allen–Feldman sums in our DFT code (103 atoms): 364 s on 16 vCPUs (AMD EPYC)."]}